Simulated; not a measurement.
{"step": "CH* + O* → OH* + C*", "face": "Ru(0001)", "about": "Part of a network of reactions for the thermal atomic layer deposition of Ru on itself. The slab was cut from the crystal at rev-vdW-DF2's lattice (a = 2.711, c = 4.276 Å), and is 6.4 Å thick, with its lowest 50% of atoms held. In rev-vdW-DF2's tests of this slab with Cl, CO and an adatom, a finer k-mesh than the energies' moved an energy of adsorption by up to 0.01 eV (0.5%), a wider cell (where the site was the same) by 0.01 eV (0.6%), and more held layers by 0.07 eV (3.3%), where the percentages are of those energies' mean size.", "method": "Plane-wave PAW DFT in our DFT code. rev-vdW-DF2 made the structures and vibrations, from starts that learned potentials proposed, and r²SCAN+rVV10, optB88-vdW and RPBE are single points on those structures. optB88-vdW is close kin to rev-vdW-DF2, so their agreement shows little, and RPBE has no dispersion, so it binds large fragments too weakly. A star marks what is adsorbed. Each fragment is alone in its cell on a clean face, where a film that grows is crowded and rough. Energies are electronic, with no zero-point energy unless they say so. The slab is Ru64, with its lowest 32 atoms held, in a cell of 1.02 nm² by 22.5 Å, with a dipole correction. Its k-mesh is 2×2 shifted for structures and 3×3 shifted for energies, which are extrapolated from a Gaussian smearing of 0.2 eV. Each energy had a search for lower electronic states. rev-vdW-DF2's also tested for a magnet, and the other methods have spin only where it found one. Wavenumbers are with the slab held still, so by the reduced mass the stretch of a bond to one of its atoms is too low, by up to about half where that atom is much the lighter. Reactants and products are each at their lowest found, and apart, from runs that aren't among those timed here. Atoms count as bonded within 1.22 times the sum of their covalent radii plus 0.1 Å, and hollows of different stacking aren't told apart.", "search": "The learned potential PET-MAD began 18 scans and 40 guesses with the bonds half made, and refined the lowest, which it also tried at 24 other places. Another learned potential climbed from 32 copies of the lowest tops. DFT tried 1 of the lowest paths, and a lower one may exist. Moves between sites and conformers are taken to be faster than the step. One calculator jumped between all these structures, which is the likely cause of any warning on its trajectory's energy.", "known_errors": ["Against 15 barriers of small molecules on Ru, Rh, Ir and NiAl, derived from measurements (three are those of functionals that match molecular beams, one of them RPBE), the mean absolute error was 0.41 eV (46% of the mean size) in rev-vdW-DF2, 0.50 (55%) in r²SCAN+rVV10, 0.35 (39%) in optB88-vdW and 0.16 (18%) in RPBE. On average rev-vdW-DF2 put the 7 from the gas 0.56 eV (77%) too low, the 5 splittings on the surface 0.29 eV (31%) too low and the 3 recombinations 0.28 eV (22%) too high. In rev-vdW-DF2, 29 differences between them of over 0.2 eV (0.87 on average) were 58% off, and 86% had the right sign. So rev-vdW-DF2 missed our pass mark (0.2 eV and 25%, with differences under 50% off and 85% right in sign). RPBE met it. Trends between faces are barely tested. No measured case had a halogen, a precursor or a large ligand, or was on Mo or a silicide.", "A random 162 steps were searched again on PET-MAD alone, about three times as hard and from another seed. In rev-vdW-DF2 its top was over 0.1 eV lower (about 14% of a typical barrier) in 24, and that much higher in 11. Only 10 of the lower ones were converged saddles that lead to the products, and those were at most 0.5 eV lower.", "As a test of the program alone, VASP made r²SCAN+rVV10 single points on the same structures for 1099 steps of smaller fragments without spin. Its barriers differed from our DFT code's by a mean 0.004 eV (0.6% of their mean size), and by at most 0.03."], "outcome": "The top is a saddle that was converged on DFT's forces, with a negative curvature along its mode. DFT relaxations from its two sides gave the structures before and after it. Those could stop at 0.05 eV/Å, so either may be a shelf and no true minimum.", "top_above_the_reactants_eV": {"rev-vdW-DF2": 1.91, "r²SCAN+rVV10": 2.02, "optB88-vdW": 1.98, "RPBE": 1.91, "range": "0.11 eV, 6% of their mean size (0.11 eV without RPBE)"}, "reaction_energy_eV": {"rev-vdW-DF2": 0.78, "r²SCAN+rVV10": 0.77, "optB88-vdW": 0.81, "RPBE": 0.79, "range": "0.04 eV, 5% of their mean size (0.04 eV without RPBE)", "signs": "agree"}, "rates": {"about": "By transition-state theory, at kT/h over the highest in free energy of the top and the two sides, with no tunnelling, diffusion or count of equivalent paths. Where two fragments meet, a constant is per site, and is to be multiplied by both coverages. The adsorbate's atoms vibrate harmonically on a rigid slab, with imaginary modes and those under 50 cm⁻¹ raised to that, which understates the entropy of what is loosely bound.", "°C": [200, 300, 400], "forward": {"rev-vdW-DF2_zero_point_change_to_the_top_eV": -0.14, "rev-vdW-DF2_prefactor_over_the_top_at_300_°C_per_s": "1.4e+13", "log10_rate_constant_per_s": {"rev-vdW-DF2": [-5.8, -2.4, -0.1], "r²SCAN+rVV10": [-7.0, -3.4, -0.9], "optB88-vdW": [-6.5, -3.0, -0.6], "RPBE": [-5.8, -2.4, 0.0], "range": [1.2, 1.0, 0.9], "range_without_RPBE": [1.2, 1.0, 0.8]}}, "backward": {"rev-vdW-DF2_zero_point_change_to_the_top_eV": -0.15, "rev-vdW-DF2_prefactor_over_the_top_at_300_°C_per_s": "5.4e+12", "log10_rate_constant_per_s": {"rev-vdW-DF2": [2.3, 4.1, 5.4], "r²SCAN+rVV10": [0.9, 3.0, 4.5], "optB88-vdW": [1.8, 3.8, 5.1], "RPBE": [2.3, 4.2, 5.5], "range": [1.4, 1.2, 1.0], "range_without_RPBE": [1.4, 1.1, 0.9]}}}, "in_rev-vdW-DF2": {"apart": {"CH*": "C to 3 Ru", "O*": "O to 3 Ru", "C*": "C to 3 Ru", "OH*": "O to 3 Ru"}, "along_the_path": {"before": {"eV_against_the_top_on_the_structures_mesh": -1.69, "parting_C1–H2_Å": 1.1, "forming_H2–O3_Å": 3.08, "bonded": "C to 3 Ru; O to 3 Ru"}, "top": {"eV_against_the_top_on_the_structures_mesh": 0.0, "parting_C1–H2_Å": 1.44, "forming_H2–O3_Å": 1.31, "bonded": "C to 3 Ru; O to 3 Ru"}, "after": {"eV_against_the_top_on_the_structures_mesh": -0.94, "parting_C1–H2_Å": 3.28, "forming_H2–O3_Å": 0.97, "bonded": "C to 3 Ru; O to 3 Ru"}}, "at_the_top": {"bonds_to_the_slab_Å": {"C1–Ru(s)": [1.96, 1.96, 2.02], "O3–Ru(s)": [2.04, 2.15, 2.27]}, "bader_charge_e": -1.23, "bader_charges_e": {"C1": -0.73, "H2": 0.41, "O3": -0.91}, "work_function_eV": {"clean": 5.3, "with_it": 5.42}, "d_band_centre_of_the_bonded_atoms_when_clean_eV": -1.46, "largest_move_of_a_slab_atom_Å": 0.12, "wavenumbers_cm-1": "1694i 218 283 452 464 511 556 831 1289", "structure_Å": "C1 0.00 0.00 1.15; H2 -0.73 1.07 1.78; O3 -1.40 2.16 1.50; Ru(s) -1.39 -0.84 0.06; Ru(s) 1.45 -0.80 0.10; Ru(s) 0.06 1.67 0.01; Ru(s) -2.71 1.57 0.06; Ru(s) -1.31 3.90 0.05"}}, "run_times": ["a search for a fragment's poses with the learned potential PET-MAD (66 atoms): 58 s on 16 vCPUs (AMD EPYC).", "a search for a step's saddles with the learned potential PET-MAD (67 atoms): 583 s on 16 vCPUs (AMD EPYC).", "rev-vdW-DF2 search for a saddle and its ends in our DFT code, with the learned potential PET-MAD choosing the steps (67 atoms): 243 s on 16 vCPUs (AMD EPYC).", "rev-vdW-DF2 relaxation of a slab in our DFT code (64 atoms): 29 s on 16 vCPUs (AMD EPYC).", "rev-vdW-DF2 single point on a slab in our DFT code, with a search for lower electronic states, 3 runs (64 to 67 atoms): 16 to 310 s each on 16 vCPUs (AMD EPYC).", "r²SCAN+rVV10 single point on a slab in our DFT code, with a search for lower electronic states, 2 runs (64 to 67 atoms): 102 to 130 s each on 16 vCPUs (AMD EPYC).", "optB88-vdW single point on a slab in our DFT code, with a search for lower electronic states, 2 runs (64 to 67 atoms): 32 to 61 s each on 16 vCPUs (AMD EPYC).", "RPBE single point on a slab in our DFT code, with a search for lower electronic states, 2 runs (64 to 67 atoms): 24 to 27 s each on 16 vCPUs (AMD EPYC).", "searches for saddles and their ends with a learned potential, and not DFT (67 atoms): 12 s on one shared H100.", "rev-vdW-DF2 force constants of an adsorbate by finite differences in our DFT code (67 atoms): 252 s on 16 vCPUs (AMD EPYC)."]}